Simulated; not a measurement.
{"formula": "Zn3Mn2Ta4O16", "space_group": "P1", "property": "band gap and magnetic moments under pressure", "method": {"name": "r²SCAN+U (U = 1.7 eV on Mn), from cells of slightly less and more volume with the shape and atoms relaxed, at 0 K", "program": "dft", "known_error": "In our tests of r²SCAN on nine mostly stiff crystals without moments, the gap's dE/d ln V was on average 1.0 eV from the measured one and its dE/dP 7 meV per GPa, though a soft crystal's error per GPa can be many times that, and those tests say nothing of a magnet's slopes."}, "notes": ["The slopes leave out spin–orbit coupling, which can change them.", "The remaining notes are on the crystal's structure and ground state.", "In our tests on oxides, the gap in r²SCAN with a U missed measured ones by 0.5 eV on average, and was about as often too wide as too narrow.", "r²SCAN+U can choose the wrong magnetic order, or give one to a crystal that really has none."], "values": {"gap_slope_with_pressure_meV_per_GPa": -20.7, "gap_slope_with_log_volume_eV": 2.47, "least_direct_gap_slope_with_log_volume_eV": 2.57, "log_moment_slope_with_log_volume": 0.24, "hydrostatic_bulk_modulus_GPa": 119}, "structure": {"cell": {"a": 5.135, "b": 5.849, "c": 9.934, "alpha": 75.11, "beta": 89.55, "gamma": 87.63}, "sites": [["Zn", "1a", 0, 0, 0], ["Zn", "1a", 0.0468, 0.4444, 0.1183], ["Zn", "1a", 0.533, 0.1056, 0.1268], ["Mn", "1a", 0.0166, 0.2136, 0.5681], ["Mn", "1a", 0.5069, 0.9152, 0.5715], ["Ta", "1a", 0.0221, 0.8408, 0.3387], ["Ta", "1a", 0.5081, 0.2884, 0.8047], ["Ta", "1a", 0.5277, 0.5176, 0.3281], ["Ta", "1a", 0.9879, 0.6087, 0.8028], ["O", "1a", 0.1046, 0.717, 0.9543], ["O", "1a", 0.184, 0.2836, 0.9191], ["O", "1a", 0.1846, 0.0058, 0.4604], ["O", "1a", 0.2023, 0.5327, 0.4342], ["O", "1a", 0.3193, 0.599, 0.7025], ["O", "1a", 0.3373, 0.8338, 0.2211], ["O", "1a", 0.339, 0.1221, 0.6753], ["O", "1a", 0.3972, 0.3601, 0.2027], ["O", "1a", 0.6274, 0.0283, 0.9502], ["O", "1a", 0.6835, 0.4853, 0.9075], ["O", "1a", 0.6868, 0.7713, 0.4363], ["O", "1a", 0.7097, 0.2631, 0.4541], ["O", "1a", 0.8182, 0.876, 0.6799], ["O", "1a", 0.8415, 0.3635, 0.6955], ["O", "1a", 0.8445, 0.6372, 0.2244], ["O", "1a", 0.9106, 0.1128, 0.1823]], "relaxed_in": "r²SCAN+U (U = 1.7 eV on Mn)", "starting_structure": "a calculated one from the Materials Project"}, "ground_state": {"method": "r²SCAN+U", "program": "dft", "energy_above_hull_meV_per_atom": 53, "band_gap_eV": 1.73, "band_gap_with_spin_orbit_eV": 1.72, "magnetic_order": "ferrimagnetic"}, "notes_on_the_results": {"notes": ["With 2% less and more volume (steps of 0.02 in ln V), and the shape and atoms relaxed, in the same magnetic order, the pressure changes by +2.42 and −2.34 GPa, which is a bulk modulus of 119 GPa. Each 1% of volume changes a by 0.29%, b by 0.26% and c by 0.26%, and the angles too.", "The r²SCAN+U gap changes by −52 meV when squeezed and by +47 meV when stretched, so dE/d ln V is 2.47 eV and dE/dP is −20.7 meV per GPa.", "The least direct gap changes by −52 meV when squeezed and by +50 meV when stretched, so its dE/d ln V is 2.57 eV and its dE/dP is −21.6 meV per GPa.", "The integral of the spin density's size, which is 0.33 μB per atom, changes by −0.48% when squeezed and by +0.49% when stretched, so d ln m/d ln V is 0.24.", "The remaining notes are on the crystal's structure and ground state.", "Its opposed Mn moments are equal, as in an antiferromagnet, and it counts as ferrimagnetic only because no symmetry relates their sites."]}, "run_times": {"this_property": ["r²SCAN+U relaxation in a fixed cell, 11 runs (25 atoms, 144 k-points, spin-polarised): from 1.9 min (4 steps) to 8.7 min (7 steps) on 16 vCPUs, summing to 52 min.", "r²SCAN+U single point with band energies, 3 runs (25 atoms, 144 k-points, bands at 59 k-points, spin-polarised): 47 s to 2.0 min each on 16 vCPUs, summing to 4.7 min.", "Together these used 15 vCPU-hours."]}}